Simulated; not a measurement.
{"formula": "CaHfO3", "space_group": "P4mm", "property": "Bader charges", "method": {"name": "r²SCAN, with Bader's analysis of the density", "program": "our DFT code", "known_error": "In our tests on over 100 crystals, our DFT code's and VASP's mean charges of an element differed by 0.01 e in the median, and by about 0.3 e at most, in perchlorates, where our DFT code's match a calculation with all the electrons."}, "notes": ["A Bader charge is not an oxidation state: in a salt it's usually smaller, and in an alloy it also counts how the atoms share the space.", "Our own script averages the atoms' charges, and gives any maximum of the density on a bond between two like atoms of a non-metal or metalloid to those atoms.", "The values leave out spin–orbit coupling.", "The remaining notes are on the crystal's structure and ground state.", "The gap in r²SCAN is typically 20 to 30% too narrow, by our tests."], "caution": "The crystal's structure or ground state is in some doubt; see the notes after the results.", "structure": {"cell": {"a": 4.041, "c": 4.233}, "sites": [["Ca", "1a", 0, 0, 0], ["Hf", "1b", 0.5, 0.5, 0.6009], ["O", "1b", 0.5, 0.5, 0.136], ["O", "2c", 0.5, 0, 0.6801]], "relaxed_in": "r²SCAN", "starting_structure": "a guess, made by putting other elements into a known structure and scaling its cell"}, "values": {"mean_charges_e": {"Ca": 1.63, "Hf": 2.67, "O": -1.43}, "mean_basin_volumes_Å3": {"Ca": 13.5, "Hf": 9.9, "O": 15.3}}, "ground_state": {"method": "r²SCAN", "program": "our DFT code", "energy_above_hull_meV_per_atom": 131, "magnetic_order": "none"}, "notes_on_the_results": {"notes": ["The remaining notes are on the crystal's structure and ground state.", "The crystal's relaxation moved far from the starting structure.", "The crystal lies 131 meV per atom above another structure of this formula, one from the Materials Project in space group Pnma."]}, "run_times": {"this_property": ["Our DFT code, r²SCAN single point with Bader charges (5 atoms, 588 k-points): 7 s on 4 vCPUs (AMD EPYC)."]}}